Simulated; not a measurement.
{"film": "amorphous In–Ga–Zn oxide (In:Ga:Zn = 3:1:2)", "defect": "an oxygen vacancy", "method": "Plane-wave PAW DFT in VASP 6.6.1, with the potentials In_d, Ga_d_GW, Zn, O and H, at 450 eV, in a periodic amorphous cell of about 72 metal atoms, made self-consistent at the one k-point (¼, ¼, ¼). Each run begins with a rough one in PBEsol, which in a charged cell gives a BRMIX warning, as it starts from neutral atoms. Every run is a single point at a structure that r²SCAN relaxed in our DFT code, in a cell that a learned potential had quenched. A defect's structure is a minimum from a search about one site. It needn't be the lowest there, nor its charge the stable one. The cell has one defect for about 100 O, and a uniform background cancels any charge. Its O are matched to the perfect film's by the least movement, which also names any vacant site, and a distance from the defect is from the nearest of that site and its H. The O K edge is the absorption of X-rays by one O's 1s electron, in the dipole approximation, as the mean of three polarisations. The cell is made self-consistent, without spin, with a whole 1s electron or half of one taken from that O and from the cell, in the meta-GGA r²SCAN or LAK. With that density held, the empty levels are found at four special k-points. A line's energy is its level, plus the cost in total energy of the whole hole in the same functional, plus one constant for each method, which puts crystalline ZnO's highest peak at 537.6 eV, the median of seven published spectra, which span 1.1 eV. Lines are Gaussians, 1 eV wide at half height, and there are no vibrations or excitations of a second electron. Everything is for 528 to 548 eV. The edge is where the cross-section first reaches 0.25 Mb, the mean energy is weighted by it, and a peak is a maximum that stands out by 3% of the highest. An initial-state shift is the depth of r²SCAN's 1s level with no hole, less the mean in the perfect cell. For that, the levels of the half of the atoms that lie furthest from the defect are aligned with the perfect cell's. The O is the hydroxyl's, or at a vacancy the one within 4 Å whose level the vacancy changes most, up or down. It's compared with the O at the same site of the perfect film. A film's spectrum would be the mean over all its O. In, Ga and Zn count as bonded to O within 2.65, 2.35 and 2.5 Å, and to H within 2.45, 2.2 and 2.25, and H to O within 1.3.", "film's_making": "The film is modelled by 7 cubic, periodic and stoichiometric cells of 168 atoms, with no surface and no hydrogen of their own. A learned potential cooled each from a melt, at 10 K/ps from 1,900 to 700 K, at no pressure. 1 more of this film's cells was dropped for beginning to crystallise. r²SCAN relaxed the cells to zero pressure, though a cube keeps a shear stress of about 1 GPa, and aged them: it put a vacancy (neutral, and +2) or a proton at each O, or a hydride beside each metal atom, relaxed, undid that and relaxed again, and kept any form that was over 0.04 eV lower with no O–O or metal–metal bond. A wider search can still find lower ones. A sputtered or ALD film isn't made so, and its structure may differ.", "known_errors": "At three sites in r²SCAN with a whole hole, a 3×3×3 mesh in place of the four k-points changed the cross-section by 1% on average, and moved the edge and peaks by at most 0.1 eV, though a faint peak can come or go. No larger cell was tried, and no second code has repeated a spectrum.", "lab_check": "Six measured peaks of crystalline β-Ga₂O₃, In₂O₃ and Mg(OH)₂ were compared with our nearest ones. On the scale that we had fixed beforehand, from the highest peaks of ZnO and MgO, r²SCAN's with a whole hole were 1.0 eV off on average, or 30% of the peaks' spacing, which misses our bar of 15%. That matched different peaks of MgO, so after seeing the spectra we set the scale here on ZnO alone. On it the miss is 0.5 eV (15%) with a whole hole in either functional, which is no fresh test. Half a hole does as well on the oxides, but gives no separate first peak in the hydroxide. The heights weren't checked, and we found no measured spectrum of a film like these or of a defect.", "series": "O K edges: oxygen vacancies in amorphous In–Ga–Zn oxide (In:Ga:Zn = 3:1:2)", "cell": {"name": "cell 4, site 139", "atoms_with_no_defect": "In36 Ga12 Zn24 O96", "side_Å": 12.93, "film's_density_g/cm³": 6.19}, "charge": "0", "metals_about_the_vacant_site_in_the_perfect_film": "InGaZn2", "atoms_within_4_Å_of_the_defect_or_described_below,_by_their_numbers_in_this_cell,_xyz_in_Å": "the vacant site: 0.00 0.00 0.00; Ga 42: 1.39 -0.08 -0.98; In 32: 0.97 -0.65 1.47; O 158: 0.90 1.72 -1.34; Zn 56: 0.26 2.26 0.87; O 99: 0.07 1.05 2.46; O 118: 0.69 -1.02 -2.41; Zn 62: -1.09 1.97 -1.75; O 140: 0.40 -2.73 0.91; Zn 64: -2.76 -0.71 -0.58; O 102: -2.06 0.26 -2.20; O 81: -1.37 2.74 0.00; O 105: -2.84 0.27 1.22; O 165: -2.27 -2.52 -0.51; O 117: 3.20 -0.52 -1.21; O 113: 2.99 0.49 1.78; Zn 59: -1.85 0.94 2.85; Zn 60: -0.47 -0.07 -3.55; Zn 52: -3.17 2.09 0.53; O 101: 1.71 3.40 1.17; O 150: 1.76 -1.70 3.15", "about_this_form": ["In r²SCAN this form's highest filled level lies 0.3 to 0.7 eV under the conduction edge. ", "The film doesn't go back once this defect is undone, so its changes include a lasting rearrangement."], "O": "atom 158", "is": "the most changed O within 4 Å", "neighbours_(and_how_many_O_each_metal_has)": "Ga at 1.89 Å (4 O), Ga at 1.90 Å (3 O), Zn at 2.05 Å (4 O), Zn at 2.37 Å (4 O)", "from_the_defect_Å": 2.36, "in_the_perfect_film": "Ga at 1.87 Å (4 O), Ga at 1.97 Å (5 O), Zn at 2.00 Å (4 O), In at 2.63 Å (6 O)", "moved_from_there_Å": 0.88, "initial-state_shift_in_r²SCAN_eV": 0.64, "of_which_the_change_from_the_perfect_film_eV": 0.81, "absorption_in_the_perfect_film": {"cross-section_in_Mb_at_every_0.5_eV_from_528_eV": {"r²SCAN, whole hole": "0.00 0.00 0.00 0.00 0.00 0.01 0.03 0.07 0.14 0.25 0.39 0.61 0.89 1.10 1.07 0.97 0.93 0.82 0.78 0.83 0.92 0.93 0.78 0.64 0.55 0.53 0.54 0.51 0.49 0.47 0.42 0.38 0.36 0.35 0.34 0.34 0.34 0.35 0.36 0.36 0.38", "r²SCAN, half a hole": "0.00 0.00 0.00 0.00 0.01 0.03 0.06 0.10 0.16 0.24 0.36 0.52 0.72 0.93 1.02 1.03 0.97 0.93 0.97 1.02 1.10 1.12 1.02 0.84 0.73 0.72 0.68 0.63 0.65 0.65 0.58 0.51 0.45 0.41 0.40 0.40 0.41 0.41 0.41 0.44 0.45", "LAK, whole hole": "0.00 0.00 0.00 0.00 0.00 0.01 0.03 0.07 0.14 0.25 0.38 0.59 0.87 1.08 1.04 0.96 0.91 0.77 0.73 0.80 0.89 0.89 0.75 0.61 0.52 0.51 0.52 0.49 0.47 0.46 0.43 0.38 0.37 0.35 0.34 0.33 0.33 0.34 0.34 0.35 0.38"}, "peaks_in_eV_(and_Mb)": {"r²SCAN, whole hole": "534.7 (1.12), 538.3 (0.95)", "r²SCAN, half a hole": "535.2 (1.03), 538.3 (1.13)", "LAK, whole hole": "534.6 (1.09), 538.2 (0.91)"}, "edge_eV": {"r²SCAN, whole hole": 532.51, "r²SCAN, half a hole": 532.55, "LAK, whole hole": 532.5}, "mean_energy_eV": {"r²SCAN, whole hole": 538.79, "r²SCAN, half a hole": 539.16, "LAK, whole hole": 538.79}}, "absorption_with_the_defect": {"cross-section_in_Mb_at_every_0.5_eV_from_528_eV": {"r²SCAN, whole hole": "0.00 0.00 0.00 0.00 0.00 0.00 0.02 0.06 0.10 0.21 0.42 0.68 0.99 1.23 1.24 1.05 0.88 0.87 0.98 0.99 0.87 0.76 0.63 0.54 0.52 0.48 0.41 0.35 0.33 0.34 0.32 0.31 0.31 0.31 0.33 0.36 0.38 0.39 0.38 0.34 0.31", "r²SCAN, half a hole": "0.00 0.00 0.00 0.00 0.01 0.03 0.06 0.08 0.15 0.26 0.39 0.57 0.86 1.15 1.22 1.03 0.93 0.98 1.17 1.30 1.21 1.03 0.87 0.79 0.73 0.63 0.52 0.47 0.46 0.42 0.40 0.39 0.37 0.37 0.40 0.43 0.44 0.45 0.42 0.38 0.35", "LAK, whole hole": "0.00 0.00 0.00 0.00 0.00 0.01 0.03 0.06 0.11 0.24 0.45 0.69 1.00 1.22 1.18 1.00 0.83 0.83 0.95 0.95 0.83 0.72 0.59 0.51 0.49 0.45 0.39 0.34 0.32 0.33 0.31 0.30 0.30 0.30 0.32 0.36 0.38 0.38 0.37 0.34 0.30"}, "peaks_in_eV_(and_Mb)": {"r²SCAN, whole hole": "534.7 (1.26), 537.2 (1.01), 546.6 (0.39)", "r²SCAN, half a hole": "534.8 (1.24), 537.5 (1.30), 546.3 (0.45)", "LAK, whole hole": "534.6 (1.23), 537.2 (0.97), 546.5 (0.38)"}, "edge_eV": {"r²SCAN, whole hole": 532.6, "r²SCAN, half a hole": 532.45, "LAK, whole hole": 532.52}, "mean_energy_eV": {"r²SCAN, whole hole": 538.52, "r²SCAN, half a hole": 538.79, "LAK, whole hole": 538.49}}, "change_from_the_perfect_film_eV": {"edge": {"r²SCAN, whole hole": 0.09, "r²SCAN, half a hole": -0.1, "LAK, whole hole": 0.02}, "mean energy": {"r²SCAN, whole hole": -0.26, "r²SCAN, half a hole": -0.37, "LAK, whole hole": -0.3}}, "run_times": ["r²SCAN ground state, with core levels and field gradients, in VASP, 2 runs (167 to 168 atoms): 888 to 1,009 s each on 16 vCPUs (AMD EPYC, Intel Xeon).", "r²SCAN single point with a core hole, and its absorption at that density, in VASP, 2 runs (167 to 168 atoms): 2,058 to 2,509 s each on 16 vCPUs (AMD EPYC, Intel Xeon).", "r²SCAN single point with half a core hole, and its absorption at that density, in VASP, 2 runs (167 to 168 atoms): 2,280 to 2,584 s each on 16 vCPUs (AMD EPYC).", "LAK single point with a core hole, and its absorption at that density, in VASP, 2 runs (167 to 168 atoms): 2,123 to 2,617 s each on 16 vCPUs (AMD EPYC, Intel Xeon).", "LAK ground state, with core levels and field gradients, in VASP, 2 runs (167 to 168 atoms): 1,042 to 1,688 s each on 16 vCPUs (Intel Xeon)."]}